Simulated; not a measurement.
{"film": "amorphous Ga–Zn oxide (Ga:Zn = 1:2)", "defect": "an oxygen vacancy", "method": "Plane-wave PAW DFT in VASP 6.6.1, with the potentials In_d, Ga_d_GW, Zn, O and H, at 450 eV, in a periodic amorphous cell of about 72 metal atoms, made self-consistent at the one k-point (¼, ¼, ¼). Each run begins with a rough one in PBEsol, which in a charged cell gives a BRMIX warning, as it starts from neutral atoms. Every run is a single point at a structure that r²SCAN relaxed in our DFT code, in a cell that a learned potential had quenched. A defect's structure is a minimum from a search about one site. It needn't be the lowest there, nor its charge the stable one. The cell has one defect for about 100 O, and a uniform background cancels any charge. Its O are matched to the perfect film's by the least movement, which also names any vacant site, and a distance from the defect is from the nearest of that site and its H. r²SCAN and LAK are meta-GGAs, and HSE06 is a screened hybrid. A shift is a core electron's binding energy, as XPS sees it, less its element's mean in the perfect cell. An initial-state shift has no hole, and is that of the depth of r²SCAN's 1s level, for the metals too. A shift with the hole comes from the cost in total energy of taking an electron from one atom's O 1s, In 3d, Ga 2p or Zn 2p shell and out of the cell, while the valence electrons relax, without spin, and the atoms and the other core electrons are held. That cost less the 1s level's depth is set against its mean over eight O, or two atoms of that metal, drawn at random from the perfect cell, and the difference is added to the initial-state shift. A defect's cell is aligned with the perfect one on the levels of the half of the atoms that lie furthest from the defect. The atoms described are any hydroxyl's O, the nearest metal to any H on metal and, where electrons are trapped, the nearby metal or pair of metals whose spheres gain most s electrons in r²SCAN. Beside an H, those must also match the metals that hold the electrons in our DFT code. If that leaves no O or no metal, the most changed one is added, which is that within 4 Å whose 1s level the defect moves most, up or down. In, Ga and Zn count as bonded to O within 2.65, 2.35 and 2.5 Å, and to H within 2.45, 2.2 and 2.25, and H to O within 1.3.", "film's_making": "The film is modelled by 7 cubic, periodic and stoichiometric cells of 156 atoms, with no surface and no hydrogen of their own. A learned potential cooled each from a melt, at 30 K/ps from 1,900 to 700 K, at no pressure. Most compositions were cooled more slowly, but those like this one then tend to crystallise. 1 more of this film's cells was dropped for beginning to crystallise. r²SCAN relaxed the cells to zero pressure, though a cube keeps a shear stress of about 1 GPa, and aged them: it put a vacancy (neutral, and +2) or a proton at each O, or a hydride beside each metal atom, relaxed, undid that and relaxed again, and kept any form that was over 0.04 eV lower with no O–O or metal–metal bond. A wider search can still find lower ones. A sputtered or ALD film isn't made so, and its structure may differ.", "known_errors": "An initial-state shift can have the wrong sign beside a defect: in our first 450 or so defects, r²SCAN's hole added 0.4 to 1.0 eV at a hydroxyl, and took 0.3 to 1.0 eV from a metal with trapped electrons, 0.2 ± 0.1 from a hydride's metal and 0.1 ± 0.2 from an O beside a vacancy. Beside a charged defect that was alone, with no free carriers, the shifts would be roughly 0.2 eV higher for each positive charge and lower for each negative one, which can be 100% of them, and that isn't added. The few drawn atoms leave the zero of the shifts with a hole unsure by about 0.04 eV, or 8% of a shift of 0.5 eV. In five defects' cells, a cutoff of 600 eV or four k-points moved r²SCAN's shifts by at most 0.01 eV, or 2% of their mean size. Between gases, such shifts were within about 5% of those of PySCF with all electrons, though each metal had only two or three gases. No larger cell was tried, and no second code has repeated a film.", "lab_check": "Against hydroxyls' measured O 1s shifts in eight crystalline hydroxides and oxyhydroxides, r²SCAN's were 14% (0.16 eV) off on average, mostly too small, which passes our bar of 25%. LAK's and HSE06's were 12% off. In amorphous InGaZnO₄, ZnGa₂O₄ and ZnAl₂O₄, seven separations of O 1s from a metal's line, less the same in that metal's own oxide, were 92% (0.23 eV) off in r²SCAN, which misses that bar, though the sources themselves scatter by 0.1 to 0.3 eV. The shifts of metal–metal bonds in GaSe and InSe had the right sign and were 33% too small, but are too few for a test. No shift at a vacancy or a hydride was checked.", "series": "XPS shifts: oxygen vacancies in amorphous Ga–Zn oxide (Ga:Zn = 1:2)", "cell": {"name": "cell 5, site 116", "atoms_with_no_defect": "Ga24 Zn48 O84", "side_Å": 12.67, "film's_density_g/cm³": 5.14}, "charge": "0", "metals_about_the_vacant_site_in_the_perfect_film": "Ga2Zn", "atoms_within_4_Å_of_the_defect_or_described_below,_by_their_numbers_in_this_cell,_xyz_in_Å": "the vacant site: 0.00 0.00 0.00; Zn 46: 1.46 0.10 0.30; Ga 13: -0.48 -0.16 1.88; Ga 1: -0.10 0.52 -2.31; O 122: 1.54 1.14 -1.61; O 132: -1.91 0.31 -1.97; O 142: 0.66 -1.15 -2.64; O 148: 0.50 2.98 -0.16; O 130: -2.17 0.61 2.20; Zn 35: -2.63 -1.33 -1.19; O 151: 3.11 -0.75 -0.46; O 96: -1.58 -1.88 2.15; Zn 52: -0.74 -3.13 0.97; O 114: 2.59 1.57 1.46; O 84: -1.52 -2.87 -0.92; O 139: -0.09 2.17 2.62; Ga 20: 1.19 2.83 1.55; O 76: 0.36 -0.36 3.56; Zn 33: 0.01 -2.96 -2.10; O 116: 1.09 -3.07 1.66; Zn 48: 2.63 -1.41 -2.27; Ga 6: 1.98 2.98 -1.42; O 87: -3.72 -1.09 0.31; Zn 62: -1.93 2.66 2.27", "atoms": [{"line": "O 1s of atom 132", "is": "the most changed O within 4 Å", "neighbours_(and_how_many_O_each_metal_has)": "Ga at 1.85 Å (4 O), Ga at 1.92 Å (4 O), Zn at 1.96 Å (4 O)", "from_the_defect_Å": 2.76, "in_the_perfect_film": "Ga at 1.86 Å (4 O), Ga at 1.87 Å (4 O), Zn at 1.96 Å (4 O)", "moved_from_there_Å": 0.29, "initial-state_shift_in_r²SCAN_eV": 0.44, "of_which_the_change_from_the_perfect_film_eV": 0.5, "shift_with_the_hole_eV": {"r²SCAN": 0.46, "LAK": 0.49, "HSE06": 0.49}}, {"line": "Ga 2p of atom 13", "is": "a metal with a share of the trapped electrons", "neighbours": "O at 1.89, 1.89 and 2.06 Å; nearest metal Zn at 2.52 Å", "from_the_defect_Å": 1.95, "in_the_perfect_film": "O at 1.84, 1.88, 1.90, 2.00 and 2.14 Å; nearest metal Zn at 2.73 Å", "moved_from_there_Å": 0.28, "s_electrons_gained_in_r²SCAN": 0.11, "initial-state_shift_in_r²SCAN_eV": -0.01, "of_which_the_change_from_the_perfect_film_eV": -0.21, "shift_with_the_hole_eV": {"r²SCAN": -0.51, "LAK": -0.47, "HSE06": -0.56}}, {"line": "Zn 2p of atom 46", "is": "a metal with a share of the trapped electrons", "neighbours": "O at 2.00, 2.18 and 2.19 Å; nearest metal Ga at 2.52 Å", "from_the_defect_Å": 1.5, "in_the_perfect_film": "O at 1.90, 1.96, 2.02 and 2.07 Å; nearest metal Ga at 2.73 Å", "moved_from_there_Å": 0.58, "s_electrons_gained_in_r²SCAN": 0.09, "initial-state_shift_in_r²SCAN_eV": 1.02, "of_which_the_change_from_the_perfect_film_eV": 0.66, "shift_with_the_hole_eV": {"r²SCAN": 0.53, "LAK": 0.59, "HSE06": 0.49}}], "other_atoms_within_4_Å": {"columns": "the atom (and its neighbours), its distance from the defect in Å, its initial-state shift in r²SCAN, and the change in that from the perfect film, in eV", "rows": ["Ga 1 (4 O) 2.37 0.57 0.09", "O 122 (Ga2Zn2, was GaZn2) 2.50 0.32 0.35", "O 142 (GaZn3) 2.95 0.54 0.09", "O 148 (Ga3) 3.03 0.23 0.07", "O 130 (Ga2Zn2) 3.15 -0.35 -0.19", "Zn 35 (4 O) 3.18 0.10 0.23", "O 151 (GaZn3) 3.23 0.51 -0.15", "O 96 (Ga2Zn2) 3.27 -0.32 -0.23", "Zn 52 (4 O) 3.36 -0.07 0.06", "O 114 (Ga2Zn2) 3.36 0.83 0.02", "O 84 (GaZn3) 3.37 0.45 0.20", "O 139 (GaZn2, was Ga2Zn2) 3.40 -0.41 -0.48", "Ga 20 (4 O) 3.44 0.24 -0.10", "O 76 (GaZn3) 3.60 -0.48 -0.38", "Zn 33 (4 O) 3.63 0.10 0.09", "O 116 (GaZn2) 3.66 0.23 0.14", "Zn 48 (4 O) 3.75 0.51 0.06", "Ga 6 (5 O) 3.85 0.58 0.67", "O 87 (GaZn3) 3.89 -0.61 0.08", "Zn 62 (4 O) 3.99 -0.29 -0.27"]}, "initial-state_shifts_in_r²SCAN_of_the_cell's_83_O": {"mean_change_from_the_perfect_film_of_the_13_within_4_Å_eV": 0.0, "greatest_eV": {"here": 1.01, "at_the_same_sites_in_the_perfect_film": 0.82}, "number_over_+0.8_eV": {"here": 2, "at_the_same_sites_in_the_perfect_film": 1}}, "mean_seconds_for_one_hole_on_16_vCPUs,_with_the_last_two_starting_from_r²SCAN's_orbitals": {"the start in PBEsol": 250, "r²SCAN": 304, "LAK": 296, "HSE06": 2312}, "run_times": ["r²SCAN ground state, with core levels and field gradients, in VASP, 2 runs (155 to 156 atoms): 369 to 606 s each on 16 vCPUs (AMD EPYC).", "single points with a core hole in r²SCAN, then LAK, then HSE06, in VASP, 3 runs (155 atoms): 3,086 to 3,219 s each on 16 vCPUs (AMD EPYC, Intel Xeon).", "LAK ground state, with core levels and field gradients, in VASP (155 atoms): 920 s on 16 vCPUs (AMD EPYC).", "HSE06 ground state, with core levels and field gradients, in VASP (155 atoms): 2,310 s on 16 vCPUs (AMD EPYC)."]}